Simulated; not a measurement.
{"formula": "BaRuO3", "space_group": "Cm", "property": "the electronic and static permittivities, Born charges and optical vibrations at Γ", "method": {"name": "the dielectric response, starting from the crystal as relaxed in r²SCAN0", "program": "our DFT code", "as_run": ["A magnet's response isn't set up here in r²SCAN0, and r²SCAN gave no gap of 0.3 eV or more, so the crystal was relaxed again in PBEsol+U, with a U of 3.5 eV on Ru. Its cell is then 1.6% smaller."], "in_general": "Perturbation theory gives the electronic permittivity and, except in most magnets, the Born charges. Where it can't take the ground state's functional, another stands in. Harmonic vibrations give the ions' part. Against measurements, r²SCAN's electronic permittivity was typically 5% off (HSE06's 2%), at worst 31% high or 66% low, and the top frequency 3%. Across 120 crystals, r²SCAN's static permittivity was typically 4% off below 20, and 21% above. Our DFT code gives the electrons' response and force constants. A repeat uses VASP. Our own scripts take slopes where runs give only forces or Berry phases, impose symmetry and sum rules, find the modes, and apply Gonze and Lee's formulas."}, "structure": {"cell": {"a": 9.901, "b": 5.773, "c": 7.97, "beta": 114.15}, "sites": [["Ba", "2a", 0, 0, 0], ["Ba", "2a", 0.2145, 0, 0.6593], ["Ba", "2a", 0.4321, 0, 0.3115], ["Ru", "2a", 0.5988, 0, 0.8043], ["Ru", "2a", 0.7199, 0, 0.1575], ["Ru", "2a", 0.8291, 0, 0.509], ["O", "2a", 0.5114, 0, 0.9877], ["O", "2a", 0.6965, 0, 0.6449], ["O", "2a", 0.9258, 0, 0.3305], ["O", "4b", 0.1966, 0.2717, 0.3336], ["O", "4b", 0.2353, 0.2685, 0.9781], ["O", "4b", 0.4578, 0.2569, 0.6646]], "relaxed_in": "r²SCAN0", "starting_structure": "a calculated one from the Materials Project"}, "values": {"electronic_permittivity": null, "static_permittivity": null, "refractive_index": null, "birefringence": null, "lowest_optical_vibration_at_Γ_in_cm⁻¹": null, "highest_vibration_at_Γ_without_the_longitudinal_shift_in_cm⁻¹": null, "highest_vibration_at_Γ_with_the_longitudinal_shift_in_cm⁻¹": null}, "notes_on_the_results": {"notes": ["Permittivity: no result. A magnet's response isn't set up here in r²SCAN0, and r²SCAN gave no gap of 0.3 eV or more, so the crystal was relaxed again in PBEsol+U, with a U of 3.5 eV on Ru. Its cell is then 1.6% smaller. In PBEsol+U the crystal has no gap, so it screens a steady field completely."]}, "run_times": {"this_calculation": ["Our DFT code, r²SCAN0 relaxation, with its SCF unconverged, 2 runs (15 atoms, 108 k-points, spin-polarised): 2.8 to 6.6 min each on 16 vCPUs.", "Our DFT code, r²SCAN single point (15 atoms, 48 k-points, spin-polarised): 32 s on 4 vCPUs (AMD EPYC).", "Our DFT code, r²SCAN relaxation, 3 runs (15 atoms, spin-polarised): from 35 s (196 k-points, 8 steps) to 73 s (486 k-points, 2 steps) on 16 vCPUs, summing to 2.5 min.", "Our DFT code, PBEsol+U single point, 12 runs (15 atoms, spin-polarised): from 7 s (30 k-points, light settings) to 20 s (48 k-points) on 4 vCPUs (AMD EPYC), summing to 2.6 min.", "Our DFT code, PBEsol+U single point (15 atoms, 486 k-points, spin-polarised): 70 s on 16 vCPUs (Intel Xeon).", "Our DFT code, PBEsol+U search for the lowest filling of the orbitals, 2 runs (15 atoms, 15 k-points, spin-polarised, light settings): 29 to 74 s each on 4 vCPUs (AMD EPYC).", "Our DFT code, PBEsol+U relaxation (15 atoms, 196 k-points, spin-polarised, 8 steps): 89 s on 16 vCPUs (Intel Xeon).", "Our DFT code, PBEsol+U single point with band energies, 4 runs (15 atoms, 486 k-points, spin-polarised): from 24 s (bands at 15 k-points) to 76 s (bands at 300 k-points) on 16 vCPUs, summing to 3.0 min.", "Together these used 5.0 vCPU-hours."]}}